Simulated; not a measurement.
{"formula": "CaYbNi4Ge2", "space_group": "P-6m2", "property": "relaxed structure and formation energy", "method": {"name": "r²SCAN", "program": "dft", "known_error": "On alloys and other crystals with few anions or none in our tests, it missed measured formation enthalpies by 0.05 eV per atom and volumes by 1.5% on average. Its competing phases and elements may have used any of our builds. Put on one zero, their energies agreed within 0.13 meV per atom in nine of ten, but about one magnetic run in fifty ended in another state."}, "notes": ["The hull is built from a list of measured and predicted phases of these elements, in the same method. Most of those were relaxed by a learned potential and then loosely by DFT, which in a few left the potential's cell as it was.", "In our tests the cohesive energies of 22 transition metals missed by 0.4 eV per atom on average, and a compound carries its elements' errors in proportion.", "The states at the Fermi level are averaged over about 0.1 eV.", "A label such as Ni1 counts that element's sites, in the structure's order.", "Our list of phases has no other structure of this formula, so none was compared.", "r²SCAN binds trivalent Yb too weakly, by about 0.6 eV for each Yb atom beyond its usual error, and divalent YbCl₂ by 0.4, in our tests against measurement. It also puts Yb's filled 4f levels too high, which narrows the gap of a compound of divalent Yb or closes it."], "caution": "Some of these results are doubtful; see the notes after them.", "values": {"formation_energy_eV_per_atom": -0.476, "energy_above_hull_meV_per_atom": 32, "cohesive_energy_eV_per_atom": 4.29, "band_gap_eV": 0.0, "states_at_fermi_level_per_eV_per_atom": 0.76, "unenhanced_sommerfeld_coefficient_mJ_per_K2_per_mol_of_atoms": 1.78, "density_g_per_cm3": 7.26, "volume_Å3_per_atom": 16.96, "magnetic_order": "none", "kind_of_order_is_decided_in_this_method": false, "list_of_orders": [{"order": "parallel spins (0.3 μB on Yb)", "energy_meV_per_magnetic_atom": -6.5}, {"order": "no moments", "energy_meV_per_magnetic_atom": 0}], "formation_energy_with_spin_orbit_eV_per_atom": -0.483, "band_gap_with_spin_orbit_eV": 0.0, "states_at_fermi_level_with_spin_orbit_per_eV_per_atom": null, "dimensions_of_bonding": 3, "is_polar": false, "nearest_neighbours_Å": {"Ni–Ge": 2.37, "Yb–Ni": 2.75, "Ca–Ni": 2.86}, "neighbours": {"Ca": "8 Ni (2 at 2.86 and 6 at 3.10 Å) and 6 Ge at 3.38 Å", "Yb": "8 Ni (2 at 2.75 and 6 at 3.03 Å) and 6 Ge at 3.31 Å", "Ni1": "3 Ge at 2.37 Å, 3 Ni at 2.48 Å, 1 Ca at 2.86 Å and 3 Yb at 3.03 Å", "Ni2": "3 Ge at 2.37 Å, 3 Ni at 2.48 Å, 1 Yb at 2.75 Å and 3 Ca at 3.10 Å", "Ge": "6 Ni at 2.37 Å, 3 Yb at 3.31 Å and 3 Ca at 3.38 Å [distorted icosahedron]"}, "lowest_mixture_of_other_formulas": [{"formula": "YbNi4Ge", "space_group": "Cmmm", "share_of_atoms": 0.5, "formation_energy_eV_per_atom": -0.403, "structure_is_by_analogy": true}, {"formula": "CaNiGe", "space_group": "P2_1/c", "share_of_atoms": 0.375, "formation_energy_eV_per_atom": -0.585, "structure_is_from": "Alexandria"}, {"formula": "YbNiGe", "space_group": "Pnma", "share_of_atoms": 0.125, "formation_energy_eV_per_atom": -0.697, "structure_is_from": "the Materials Project"}], "energy_above_that_mixture_meV_per_atom": 32}, "structure": {"cell": {"a": 4.044, "c": 9.582}, "sites": [["Ca", "1a", 0, 0, 0], ["Yb", "1d", "1/3", "2/3", 0.5], ["Ni", "2g", 0, 0, 0.2983], ["Ni", "2h", "1/3", "2/3", 0.2126], ["Ge", "2i", "2/3", "1/3", 0.2546]], "relaxed_in": "r²SCAN", "before_relaxation": {"source": "a calculated one from the Open Quantum Materials Database", "space_group": "P-6m2", "cell": {"a": 4.091, "c": 9.619}, "sites": [["Ca", "1a", 0, 0, 0], ["Yb", "1d", "1/3", "2/3", 0.5], ["Ni", "2g", 0, 0, 0.2949], ["Ni", "2h", "1/3", "2/3", 0.2127], ["Ge", "2i", "2/3", "1/3", 0.2524]]}}, "notes_on_the_results": {"notes": ["DFT reaches this structure both by itself and after a learned potential has taken the relaxation's first steps. No distortion of lower symmetry was looked for, except any that an order of spins or orbitals brings, so the crystal may be unstable against one.", "The values with spin–orbit coupling rest on a further run, with no atom moved. All the others leave it out. The states vary steeply with energy near the Fermi level, so their average can be far from the density at that level itself.", "The formation energy is relative to fcc Ca, fcc Yb, ferromagnetic fcc Ni and diamond Ge.", "The magnetic order is undecided, since the lowest states are too close to rank with confidence. One of them has a net moment of 0.3 μB per formula unit, and the values are for another.", "This is the lowest state found from seven collinear starts. The list's distances and energies, per Yb, are from rougher runs with fewer k-points, on the structure relaxed from parallel spins. The differences below zero are too small for those runs to tell, and the lowest had no final run."]}, "run_times": {"relaxation_and_ground_state": ["The learned potential PET-OMat, first guess at the structure, which DFT may not use (8 atoms): 10 s on 4 vCPUs (AMD EPYC).", "r²SCAN single point, 3 runs (8 atoms, spin-polarised): from 62 s (324 k-points, light settings) to 99 s (108 k-points) on 4 vCPUs (AMD EPYC), summing to 4.0 min.", "r²SCAN single point, 2 runs (16 atoms, 200 k-points, spin-polarised, light settings): 2.3 to 10 min each on 16 vCPUs (Intel Xeon).", "r²SCAN single point (16 atoms, 432 k-points, spin-polarised): 11 min on 32 vCPUs (AMD EPYC).", "r²SCAN relaxation, 5 runs (8 atoms): from 17 s (864 k-points, 4 steps) to 97 s (324 k-points, spin-polarised, 7 steps) on 16 vCPUs (Intel Xeon), summing to 3.5 min.", "r²SCAN relaxation (8 atoms, 147 k-points, spin-polarised, 4 steps): 1.8 min on 4 vCPUs (AMD EPYC).", "r²SCAN relaxation (16 atoms, 432 k-points, spin-polarised, 4 steps): 21 min on 32 vCPUs (AMD EPYC).", "r²SCAN single point, 10 runs: from 7 s (8 atoms, 324 k-points, light settings) to 28 s (16 atoms, 162 k-points, spin-polarised, light settings) on 4 vCPUs (AMD EPYC), summing to 2.6 min.", "r²SCAN single point (16 atoms, 200 k-points, spin-polarised, light settings): 63 s on 16 vCPUs (Intel Xeon).", "r²SCAN single point, with its SCF unconverged (16 atoms, 432 k-points, spin-polarised): 21 min on 16 vCPUs (Intel Xeon).", "r²SCAN relaxation, with its SCF unconverged (16 atoms, 432 k-points, spin-polarised): 22 min on 16 vCPUs (Intel Xeon).", "r²SCAN single point with band energies (8 atoms, 400 k-points, bands at 138 k-points): 17 s on 4 vCPUs (AMD EPYC).", "r²SCAN single point with density of states (8 atoms, 147 k-points, 1,176-point k-mesh for the density of states): 11 s on 4 vCPUs (AMD EPYC).", "r²SCAN+SOC single point with density of states (8 atoms, 147 k-points, 1,176-point k-mesh for the density of states): 24 s on 16 vCPUs (Intel Xeon).", "Together these used 34 vCPU-hours."]}}